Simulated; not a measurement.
{"formula": "Ag2Te2S", "space_group": "C2/m", "property": "orbital make-up of the electronic states", "method": {"name": "r²SCAN+rVV10, with Löwdin's projections of the states", "program": "our DFT code", "known_error": "In our tests on 61 crystals, our DFT code and VASP agreed within 0.05 eV on a centre and 1 point on a share nine times in ten, but another choice of orbitals often changes a share by 10 to 60% of itself, and typically moves a centre by 0.1 eV, or by 0.3 for an early metal's d and 0.7 for a metal's p."}, "notes": ["Our DFT code projects the states on free atoms' orbitals, made orthogonal by Löwdin's method, and our own script averages over energy, so counts and shares are approximate.", "A shell's centre is the mean energy of the middle 80% of its filled states, over all its element's atoms, and its marks are the means around their 10% and 90% points. Its count includes its share of the bonds, so a formally empty shell has one too.", "Energies are from the Fermi level, and states are counted down to −12 eV, or −17 for Te 5s, Te 5p and S 3p. A shell may have gaps between its marks, so its centre is a mean and needn't be a level. Weight in a distant band can pull a mark far out, and the centre too.", "Densities of states are of both spins, and are converged to about 5%, except beside narrow peaks and in dips. Those at the Fermi level are averaged over about 0.1 eV, so beside a steep edge they take in its tail.", "The rest of the states lies in shells that aren't named, such as most elements' outer s, or in no orbital, as between the atoms. Most metals' empty p shells aren't projected on, so their neighbours' counts and shares take in part of that weight.", "These states are calculated without spin–orbit coupling, which would split Te 5p."], "values": {"filled_shells": {"Ag 4d": {"electrons_per_atom": 9.8, "centre_eV": -4.4, "lower_mark_eV": -5.5, "upper_mark_eV": -2.8}, "Te 5s": {"electrons_per_atom": 1.9, "centre_eV": -11.48, "lower_mark_eV": -13.6, "upper_mark_eV": -7.0}, "Te 5p": {"electrons_per_atom": 4.2, "centre_eV": -3.19, "lower_mark_eV": -6.1, "upper_mark_eV": -0.7}, "S 3p": {"electrons_per_atom": 4.6, "centre_eV": -3.89, "lower_mark_eV": -6.2, "upper_mark_eV": -1.2}}, "states_at_the_fermi_level_per_eV_per_atom": 0.38, "mean_states_per_eV_per_atom_in_ranges_from_the_fermi_level": {"−1.5 to 0 eV": 0.46, "−0.3 to 0 eV": 0.43, "0 to 0.3 eV": 0.37, "0 to 1.5 eV": 0.27}, "shares_at_the_fermi_level_percent": {"Te 5p": 61, "S 3p": 19, "Ag 4d": 13, "Te 5s": 1, "the rest": 5}, "states_at_the_fermi_level_per_eV_per_atom_of_its_element": {"Ag 4d": 0.12, "Te 5s": 0.013, "Te 5p": 0.58, "S 3p": 0.37}}, "structure": {"cell": {"a": 17.486, "b": 4.257, "c": 7.186, "beta": 90.81}, "sites": [["Ag", "4i", 0.0667, 0, 0.1145], ["Ag", "4i", 0.3352, 0, 0.3199], ["Te", "4i", 0.0525, 0, 0.6458], ["Te", "4i", 0.2753, 0, 0.6987], ["S", "4i", 0.3653, 0, 0.9591]], "relaxed_in": "r²SCAN+rVV10", "starting_structure": "a calculated one from the Alexandria database"}, "ground_state": {"method": "r²SCAN+rVV10", "program": "our DFT code", "energy_above_hull_meV_per_atom": 72, "magnetic_order": "none"}, "notes_on_the_results": {"notes": ["Within 1.5 eV of the Fermi level the density of states, per eV and atom and averaged over about 0.1 eV, is highest (0.68) at −1.30 eV. Within 1.5 eV of the Fermi level it is lowest (0.12) at +0.80 eV."]}, "run_times": {"this_property": ["Our DFT code, r²SCAN+rVV10 single point with density of states (10 atoms, 405 k-points, 2,304-point k-mesh for the density of states): 67 s on 16 vCPUs (AMD EPYC)."]}}